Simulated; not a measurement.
{"formula": "InF", "space_group": "P4/nmm", "property": "band gap", "method": {"name": "HSE06, without phonons or spin–orbit coupling, but for the values that name the coupling", "program": "dft", "known_error": "In our tests HSE06 closed several narrow gaps, of up to 0.3 eV, and an optical one of 0.75 eV. A zero can also be false where the real crystal has a lower symmetry."}, "notes": ["The calculation keeps the crystal's symmetry, so it could miss a gap that needs orbitals or charges to order, or atoms to pair."], "structure": {"origin_choice": 2, "cell": {"a": 3.889, "c": 4.873}, "sites": [["In", "2c", 0.25, 0.25, 0.2938], ["F", "2a", 0.75, 0.25, 0]], "relaxed_in": "r²SCAN+rVV10", "starting_structure": "a calculated one from the Alexandria database"}, "values": {"band_gap_eV": 0.0, "band_gap_with_spin_orbit_eV": 0.0}, "ground_state": {"method": "r²SCAN+rVV10", "program": "dft", "energy_above_hull_meV_per_atom": 23, "band_gap_eV": 0.0, "magnetic_order": "none"}, "notes_on_the_results": {"notes": ["When HSE06 is made self-consistent with spin–orbit coupling, there is still no gap."]}, "run_times": {"this_property": ["HSE06 single point (4 atoms, 216 k-points): 14 s on 16 vCPUs (AMD EPYC).", "r²SCAN+SOC single point with band energies (4 atoms, 360 k-points, with a search for the band edges over many further k-points): 7 s on 16 vCPUs (AMD EPYC).", "HSE06+SOC single point (4 atoms, 216 k-points): 51 s on 16 vCPUs (AMD EPYC).", "r²SCAN single point, 2 runs (4 atoms): 5 s (108 k-points) and 13 s (2,880 k-points) on 4 vCPUs (AMD EPYC).", "r²SCAN single point with band energies (4 atoms, 588 k-points, bands at 258 k-points): 12 s on 4 vCPUs (AMD EPYC).", "Together these used 21 vCPU-minutes."]}}